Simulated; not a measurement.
{"formula": "C6H6N4O3Pb", "space_group": "P-1", "property": "point defect", "of": {"defect": "S on O's site", "site": ["O", "2i", 0.1926, 0.343, 0.51]}, "method": {"name": "HSE06 supercell at one k-point, with the atoms held where r²SCAN+rVV10 left them after a search in PBEsol, and corrected for its size", "program": "VASP 6.6.1, with our DFT code for the band gap and the permittivities, and pydefect 0.10.1 for the correction", "known_error": "This sort of defect wasn't checked systematically, but donors' levels deeper than 0.1 eV were 0.3 eV from measured ones on average, and anion vacancies' 0.5 eV; it binds localised holes less deeply than our study in r²SCAN, by up to 2 eV in the widest gaps."}, "notes": ["Charges from +2 to −2 were calculated, in a supercell of 120 atoms whose images lie 10.6 Å apart. There, at one mean-value k-point, away from Γ, VASP relaxed 17 defect structures with PBEsol, and then, with r²SCAN+rVV10, the best at each charge that the defect held. A relaxation stops, often at its first step in the second functional, once it is predicted to gain under 4 meV more in the first or 8 meV in the second, and that gain is counted. One that runs out of steps may have up to 50 meV left. The size correction (after Kumagai and Oba) uses a static permittivity of 6.1 to 11.1 by axis. Of three sites it is on the one that is lowest at a charge of 0, by 0.14 and 0.20 eV in PBEsol. Its other charges were started only there, and on another site its levels may differ.", "VASP then ran HSE06 on three of the defect's structures and on the perfect cell, with the atoms held. Those are the states that were stable in r²SCAN or might become so, and the hybrid hasn't tested any other charge. The valence-band top is the perfect cell's highest level, moved by r²SCAN's step from its k-point to the true top, and the gap of 3.6 eV is HSE06's by our DFT code. These values leave out spin–orbit coupling, which hardly changes the ground state's gap.", "An electron that might trap itself beside it wasn't sought.", "The remaining notes are on the crystal's structure and ground state.", "r²SCAN makes azides too stable beside N₂. So an azide can seem stable though the real one would release energy by giving off N₂.", "The gap in r²SCAN+rVV10 is typically 20 to 30% too narrow, by our tests."], "caution": "Some of these results are doubtful; see the notes after them.", "structure": {"cell": {"a": 6.864, "b": 7.92, "c": 8.559, "alpha": 87.19, "beta": 70.17, "gamma": 69.75}, "sites": [["Pb", "2i", 0.0627, 0.4114, 0.2236], ["C", "2i", 0.1636, 0.9075, 0.6363], ["C", "2i", 0.1626, 0.2216, 0.6051], ["C", "2i", 0.2291, 0.0339, 0.5339], ["C", "2i", 0.3257, 0.6893, 0.4183], ["C", "2i", 0.3478, 0.9822, 0.3655], ["C", "2i", 0.3972, 0.807, 0.3069], ["O", "2i", 0.0701, 0.2532, 0.7622], ["O", "2i", 0.1926, 0.343, 0.51], ["O", "2i", 0.2069, 0.1053, 0.017], ["N", "2i", 0.2088, 0.7389, 0.58], ["N", "2i", 0.21, 0.5351, 0.9174], ["N", "2i", 0.3157, 0.6284, 0.9093], ["N", "2i", 0.4226, 0.7165, 0.9025], ["H", "2i", 0.0662, 0.9442, 0.7672], ["H", "2i", 0.1612, 0.1453, 0.9207], ["H", "2i", 0.2842, 0.9754, -0.0049], ["H", "2i", 0.3615, 0.5504, 0.379], ["H", "2i", 0.4036, 0.0774, 0.283], ["H", "2i", 0.4917, 0.7609, 0.1775]], "relaxed_in": "r²SCAN+rVV10", "starting_structure": "a measured one from the Crystallography Open Database"}, "values": {"stable_charges": null, "transition_levels": null}, "ground_state": {"method": "r²SCAN+rVV10", "program": "our DFT code", "energy_above_hull_meV_per_atom": 235, "magnetic_order": "none"}, "notes_on_the_results": {"notes": ["Its levels in HSE06 aren't settled, since the study in r²SCAN, with self-interaction taken out, traps a hole on it, and the hybrid binds it less than that study does, and by under 0.6 eV if at all, on a structure from that study.", "Counting from the valence-band top, the study from r²SCAN+rVV10's energies, in the same gap, has (+1/0) at 0.71 eV; (0/−1) at 3.04 eV. That study's energy at a charge of +1 isn't plain r²SCAN's, whose self-interaction tends to spread a carrier. The trapped hole's energy is taken from its orbital, as calculated in the same structure without that carrier. Not all of that study's levels are settled.", "These further numbers aren't settled. By HSE06's own states, at +1, 0 and −1, (+1/0) lies 0.16 eV above the valence-band top, and (0/−1) lies 0.36 eV below the conduction-band bottom."]}, "run_times": {"this_property": ["Our DFT code, r²SCAN single point, 2 runs (40 atoms): 8 s (36 k-points) and 19 s (120 k-points) on 16 vCPUs (AMD EPYC).", "Our DFT code, r²SCAN single point with band energies, 4 runs (40 atoms): from 12 s (36 k-points, bands at 30 k-points) to 23 s (60 k-points, bands at 4 k-points) on 16 vCPUs (AMD EPYC), summing to 77 s.", "Our DFT code, HSE06 single point with band energies (40 atoms, 36 k-points, bands at 3 k-points): 2.5 min on 32 vCPUs (Intel Xeon).", "Our DFT code, r²SCAN DFPT Γ-point phonons, permittivity and Born charges with their ground state (40 atoms, 48 k-points, further k-points of its own for the field's response): 4.3 min on 16 vCPUs (Intel Xeon).", "pydefect, finite-size charge corrections, 32 runs: 2 to 9 s each on 4 vCPUs, summing to 2.2 min.", "Its runs, timed or not, include those on the perfect crystal, and the semilocal search for the defect's structures."]}}